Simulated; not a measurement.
{"reaction": "W(C2H4)(CO)5 → W(C2H4)(CO)4 + CO", "what": "Loss of CO from pentacarbonyl(ethylene)tungsten as a neutral molecule, in the gas", "ligands": {"C2H4": "ethylene", "CO": "carbonyl"}, "about": "Each species is calculated as one uncharged molecule in vacuum, in its lowest form found, whatever its form in a real solid, liquid or vapour. Molecules are chosen to fill series, and some have never been made.", "series": ["Loss of CO from M(C2H4)(CO)5 as a neutral molecule, in the gas", "Loss of CO from W(CO)5Z (Z neutral) as a neutral molecule, in the gas"], "method": {"program": "The DFT code, in Gaussian basis sets, with all electrons and scalar relativity (X2C).", "structures": "Shapes, conformers and spins were searched with the learned potential OrbMol-v2. The lowest few of each spin were then relaxed in PBE0-D3(BJ), which also gave the harmonic vibrations. That used x2c-TZVPPall on C and H, and the energies' basis on other atoms.", "energies": "Single points on those structures, each with a search for lower electronic states, in x2c-TZVPPall (quadruple zeta from K on) with added diffuse functions, and with no counterpoise correction. Open shells are unrestricted, and so is a singlet where that lowers it. Each species has the spin that is lowest in ωB97M-V, which is the main method. ωB97M(2) is a double hybrid. Its second-order term can fail badly for a partly filled d shell, above all in the first row.", "CCSD(T)": "On restricted Hartree–Fock orbitals, in x2c-TZVPPall, plus MP2's change on going to x2c-QZVPPall with added diffuse functions. Hf to Hg instead have cc-pwCVTZ-PP and cc-pwCVQZ-PP, with core potentials. The valence is correlated, with any shells just under it, and the rest is frozen. It isn't extrapolated to a complete basis.", "thermal_terms": "An ideal gas at 1 bar, of rigid rotors with PBE0-D3(BJ)'s unscaled harmonic vibrations. The entropy of modes under about 100 cm⁻¹ is damped by Grimme's formula. Only one conformer counts, so entropies and free energies of floppy molecules are rough. All the methods share these terms, and the spin–orbit shift.", "charges_and_bond_orders": "Intrinsic charges and spin populations come from the DFT code's own form of intrinsic atomic orbitals, and bond orders are Wiberg–Mayer indices in similar orbitals.", "spin_orbit_coupling": "Its shift is that of self-consistent two-component PBE0, in a triple-zeta basis with spin–orbit core potentials on heavy atoms. A light degenerate radical has its first-order lowering instead, and a free F, Cl or Br atom has its hydride's shift plus that lowering (an atom's from the DFT code's built-in PBE atom)."}, "check_against_measurements": "On 25 measured binding enthalpies of neutral ligands (mostly CO on transition metals, and amines and ethers on group 13), ωB97M-V is off by a mean of 13 kJ/mol (12%), and misses the marks that were set beforehand. Its changes between like molecules are 52% off, and 23 of the 27 clear ones have the right sign. The other methods' mean errors are PBE0-D3(BJ) 14% (a miss), r²SCAN-D4 17% (a miss), ωB97M(2) 27% (a miss), CCSD(T) 9.9% on 18. CCSD(T)'s leaves out 2 cases with a free Cu atom or opposed spins, withheld by a rule made after this check showed that such values can be far off.", "check_of_the_search": "Of 139 random reactions that were searched again, with 2.5 times the effort and other random starts, 0 of 263 species and 2 of 32 saddles came out over 4 kJ/mol lower. The largest fall in a barrier was 41 kJ/mol (13%). The reaction enthalpies moved by a mean of 0.1 kJ/mol (0.04%). That leaves out 1 whose repeat hadn't ended.", "products_less_reactants": {"enthalpy_at_298_K_kJ_per_mol": {"ωB97M-V": 149.2, "PBE0-D3(BJ)": 162.8, "r²SCAN-D4": 167.1, "ωB97M(2)": 164.2, "CCSD(T)": 153.3}, "agreement": "The 5 values agree on its sign. They span 18 kJ/mol, or 12% of ωB97M-V's.", "its_parts_kJ_per_mol": {"ωB97M-V electronic energy": 158.3, "spin–orbit shift": -1.0, "PBE0-D3(BJ) zero-point energy": -10.5, "heating to 298 K": 2.4}, "PBE0-D3(BJ)_entropy_at_298_K_J_per_mol_K": 156, "ωB97M-V_Gibbs_energy_at_1_bar_kJ_per_mol": {"298 K": 103, "500 K": 70, "700 K": 37}, "D3(BJ)_dispersion's_part_of_PBE0's_value_kJ_per_mol": 9.3}, "the_broken_bond_in_PBE0-D3(BJ)": {"ligand": "CO", "distances_Å": {"W–C": 2.042}, "bond_order": 0.81, "relaxed_force_constant_N_per_m": 251, "ligand's_intrinsic_charge_e": -0.04, "ligand's_Bader_charge_e": -0.27, "electronic_energy_to_part_the_unrelaxed_fragments_kJ_per_mol": 219, "their_relaxation_afterwards_kJ_per_mol": {"the rest": -46, "the ligand": -1}}, "ceilings_on_the_rate": {"method": "A rough ceiling, as no path was searched: the equilibrium constant, times the rate at which the two products would rejoin if every collision of hard spheres 5 Å across did so, and at most kT/h. A barrier to rejoining, a change of spin or the need to line up makes the real rate lower, perhaps by powers of ten. It's the forward rate alone, in the high-pressure limit, so a small molecule at a reactor's pressure can be far slower, and a surface far faster. The rates aren't checked against measurements, and an error of 10 kJ/mol changes one 8-fold at 300 °C. The methods share their entropies, whose error can be tenfold too, and isn't in the spread.", "200 °C": {"log10_of_the_rate_per_s": {"ωB97M-V": 1.7, "PBE0-D3(BJ)": 0.2, "r²SCAN-D4": -0.3, "ωB97M(2)": 0.0, "CCSD(T)": 1.2}, "spread_across_methods_in_powers_of_ten": 2.0, "in_ωB97M-V": {"set_by": "the products' parting", "ΔH_kJ_per_mol": 148, "log10_of_the_prefactor_of_exp(−ΔH/RT)_per_s": 18.0}}, "300 °C": {"log10_of_the_rate_per_s": {"ωB97M-V": 4.5, "PBE0-D3(BJ)": 3.3, "r²SCAN-D4": 2.9, "ωB97M(2)": 3.2, "CCSD(T)": 4.2}, "spread_across_methods_in_powers_of_ten": 1.6, "in_ωB97M-V": {"set_by": "the products' parting", "ΔH_kJ_per_mol": 147, "log10_of_the_prefactor_of_exp(−ΔH/RT)_per_s": 18.0}}, "400 °C": {"log10_of_the_rate_per_s": {"ωB97M-V": 6.6, "PBE0-D3(BJ)": 5.5, "r²SCAN-D4": 5.2, "ωB97M(2)": 5.4, "CCSD(T)": 6.2}, "spread_across_methods_in_powers_of_ten": 1.4, "in_ωB97M-V": {"set_by": "the products' parting", "ΔH_kJ_per_mol": 146, "log10_of_the_prefactor_of_exp(−ΔH/RT)_per_s": 17.9}}}, "species": [{"species": "W(C2H4)(CO)5", "name": "pentacarbonyl(ethylene)tungsten", "formula": "C7H4O5W", "spin": "singlet", "spins_tried": ["singlet", "triplet", "quintet"], "starts_relaxed": {"by the learned potential": 38, "by DFT, until clearly higher": 6}, "in_PBE0-D3(BJ)": {"bonds_to_the_centre": [{"ligand": "C2H4", "count": 1, "binds": "by 2 of its 2 possible donor atoms", "distances_Å": {"W–C": [2.394, 2.394]}, "sum_of_those_bonds'_orders": 0.67, "ligand's_intrinsic_charge_e": -0.05}, {"ligand": "CO", "count": 4, "distances_Å": {"W–C": 2.042}, "bond_order": 0.81, "relaxed_force_constant_N_per_m": 251, "ligand's_intrinsic_charge_e": -0.04}, {"ligand": "CO", "count": 1, "distances_Å": {"W–C": 2.001}, "bond_order": 0.99, "relaxed_force_constant_N_per_m": 291, "ligand's_intrinsic_charge_e": -0.04}], "angles_degrees": {"C–W–C": [87, 90, 91, 174, 178], "C–W–C2H4": [89, 93, 180]}, "centre's_charge_e": {"intrinsic": 0.28, "Bader": 1.52}, "dipole_moment_D": 2.72, "highest_filled_level_eV": -6.6, "orbital_gap_eV": 4.92, "zero_point_energy_kJ_per_mol": 252.7, "entropy_at_298_K_J_per_mol_K": 503, "strongest_harmonic_infrared_bands_[cm⁻¹,km/mol]": [[599, 103], [622, 71], [2061, 2306], [2077, 3064], [2186, 182]], "atoms_Å": "W 0.000 0.000 0.000; C -1.116 -1.922 -0.889; C -2.051 -1.226 -0.145; H -0.639 -2.803 -0.479; H -1.108 -1.841 -1.968; H -2.311 -1.558 0.852; H -2.780 -0.597 -0.638; C 1.460 -0.960 -1.056; O 2.285 -1.483 -1.643; C 1.384 1.374 0.447; O 2.176 2.158 0.701; C -1.306 1.113 1.108; O -2.022 1.741 1.732; C 0.475 -1.079 1.662; O 0.742 -1.674 2.598; C -0.533 1.028 -1.677; O -0.825 1.607 -2.615"}}, {"species": "W(C2H4)(CO)4", "name": "tetracarbonyl(ethylene)tungsten", "formula": "C6H4O4W", "spin": "singlet", "spins_tried": ["singlet", "triplet", "quintet"], "starts_relaxed": {"by the learned potential": 58, "by DFT, until clearly higher": 6}, "in_PBE0-D3(BJ)": {"bonds_to_the_centre": [{"ligand": "C2H4", "count": 1, "binds": "by 2 of its 2 possible donor atoms", "distances_Å": {"W–C": [2.301, 2.301]}, "sum_of_those_bonds'_orders": 0.8, "ligand's_intrinsic_charge_e": -0.17}, {"ligand": "CO", "count": 2, "distances_Å": {"W–C": 2.03}, "bond_order": 0.83, "relaxed_force_constant_N_per_m": 255, "ligand's_intrinsic_charge_e": -0.05}, {"ligand": "CO", "count": 2, "distances_Å": {"W–C": 1.954}, "bond_order": 1.18, "relaxed_force_constant_N_per_m": 198, "ligand's_intrinsic_charge_e": -0.08}], "angles_degrees": {"C–W–C": [85, 92, 165], "C–W–C2H4": [97, 98, 134]}, "centre's_charge_e": {"intrinsic": 0.42, "Bader": 1.49}, "dipole_moment_D": 4.09, "highest_filled_level_eV": -6.41, "orbital_gap_eV": 3.78, "zero_point_energy_kJ_per_mol": 228.8, "entropy_at_298_K_J_per_mol_K": 461, "strongest_harmonic_infrared_bands_[cm⁻¹,km/mol]": [[1250, 51], [2025, 1515], [2057, 432], [2069, 2131], [2156, 326]], "atoms_Å": "W 0.000 0.000 0.000; C 1.597 0.560 1.559; C 1.123 1.745 0.994; H 1.255 0.240 2.536; H 2.547 0.143 1.244; H 1.698 2.263 0.235; H 0.404 2.359 1.526; C 0.524 -1.847 0.659; O 0.774 -2.912 0.984; C -1.834 -0.644 0.198; O -2.914 -0.987 0.390; C 0.149 -0.788 -1.782; O 0.315 -1.220 -2.833; C -0.851 1.567 -0.971; O -1.367 2.400 -1.554"}}, {"species": "CO", "name": "carbon monoxide", "formula": "CO", "smiles": "[C-]#[O+]", "spin": "singlet"}], "run_times": ["search over shapes, conformers and spins, with the learned potential OrbMol-v2, 3 runs (2 to 17 atoms): 11 to 221 s each on 4 vCPUs (AMD EPYC, Intel Xeon).", "PBE0-D3(BJ) relaxations and vibrations, in the DFT code, 2 runs (15 to 17 atoms): 2,110 to 2,359 s each on 8 vCPUs (AMD EPYC).", "single points in four functionals, with PBE0's charges and bond orders, in the DFT code, 2 runs (15 to 17 atoms): 274 to 291 s each on 8 vCPUs (AMD EPYC).", "PBE0-D3(BJ) relaxations and vibrations, in the DFT code (2 atoms): 6 s on 4 vCPUs (AMD EPYC).", "single points in four functionals, with PBE0's charges and bond orders, in the DFT code (2 atoms): 9 s on 4 vCPUs (AMD EPYC).", "PBE0 single points without and with spin–orbit coupling, in the DFT code, 2 runs (15 to 17 atoms): 22 to 24 s each on 8 vCPUs (AMD EPYC).", "CCSD(T) in a triple-zeta basis, and MP2 in a quadruple-zeta one, in the DFT code (17 atoms): 33 s on one H200.", "CCSD(T) in a triple-zeta basis, and MP2 in a quadruple-zeta one, in the DFT code (15 atoms): 704 s on 32 vCPUs (AMD EPYC).", "PBE0 single points without and with spin–orbit coupling, in the DFT code (2 atoms): 3 s on 4 vCPUs (AMD EPYC).", "CCSD(T) in a triple-zeta basis, and MP2 in a quadruple-zeta one, in the DFT code (2 atoms): 3 s on 4 vCPUs (AMD EPYC).", "PBE0-D3(BJ) single points of the two unrelaxed fragments, in the DFT code (15 atoms): 55 s on 8 vCPUs (AMD EPYC)."]}